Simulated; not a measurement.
{"formula": "K3Sr2WO6", "space_group": "P-1", "property": "magnetic ground state among collinear orders", "method": {"name": "r²SCAN+U (U = 3 eV on W)", "program": "dft", "known_error": "On oxides and halides with a U in our tests, it told rightly whether a magnet has a net moment or is an antiferromagnet in 158 of 184, missed measured ordered moments by 0.3 μB on average, and gave an order to 10 of 11 that really have none. Its competing phases and elements may have used any of our builds. Put on one zero, their energies agreed within 0.13 meV per atom in nine of ten, but about one magnetic run in fifty ended in another state."}, "notes": ["The moments are spins alone, and a site's is that within a sphere whose radius is about 0.4 of its atom's shortest bond. That holds only a third to three quarters of a 4d or 5d ion's spin.", "A label such as O1 counts that element's sites, in the structure's order.", "The values with spin–orbit coupling rest on a further run, with no atom moved and the spins started along c. All the others leave it out.", "The gap in r²SCAN+U may be too narrow, but a U on Mo or W can also open a gap in a crystal that is really a metal.", "The magnetic orders were compared without spin–orbit coupling, which is strong on W, and can change which is lowest.", "A U can give moments to a compound with one d electron that really has none, as it does the metal SrVO₃, and VO₂, whose ions really pair.", "With a U, an order of the d orbitals can distort a crystal far more than it really does."], "caution": "Some of these results are doubtful; see the notes after them.", "structure": {"cell": {"a": 6.076, "b": 6.087, "c": 6.431, "alpha": 71.53, "beta": 81.15, "gamma": 60.09}, "sites": [["K", "1a", 0, 0, 0], ["K", "2i", 0.3241, 0.334, 0.0016], ["Sr", "2i", 0.3311, 0.8384, 0.5001], ["W", "1g", 0, 0.5, 0.5], ["O", "2i", 0.0027, 0.7171, 0.6896], ["O", "2i", 0.2629, 0.5605, 0.319], ["O", "2i", 0.2825, 0.1546, 0.692]], "relaxed_in": "r²SCAN+U (U = 3 eV on W)", "starting_structure": "a calculated one from the Alexandria database"}, "values": {"magnetic_order": "ferromagnetic", "kind_of_order_is_decided_in_this_method": false, "net_moment_μB_per_formula_unit": 1.0, "magnetisation_T": 0.06, "site_moments_μB": {"W": 0.45, "O1": 0.03, "O3": 0.03}, "with_spin_orbit": {"sizes_of_spin_moments_μB": {"W": 0.43}, "net_spin_moment_μB_per_formula_unit": 0.96}, "without_it_on_the_same_k_points": {"sizes_of_spin_moments_μB": {"W": 0.45}, "net_spin_moment_μB_per_formula_unit": 1.0}, "list_of_orders": [{"order": "parallel spins", "energy_meV_per_magnetic_atom": 0}, {"order": "spins opposed in none of the W–W pairs at 6.08 Å, all at 6.43 Å and all at 7.32 Å", "energy_meV_per_magnetic_atom": 0.1}, {"order": "spins opposed in 2/3 of the W–W pairs at 6.08 Å, none at 6.43 Å and all at 7.32 Å", "energy_meV_per_magnetic_atom": 0.1}, {"order": "spins opposed in 2/3 of the W–W pairs at 6.08 Å, none at 6.43 Å and none at 7.32 Å", "energy_meV_per_magnetic_atom": 0.2}]}, "ground_state": {"method": "r²SCAN+U", "program": "dft", "energy_above_hull_meV_per_atom": 59}, "notes_on_the_results": {"notes": ["By their coarse meshes of k-points, the list's energies can be several meV off.", "The lowest orders that were compared lie within 1 meV per magnetic atom of each other, so in this method the crystal would order only below about 10 K, if at all, unless other pairs of spins couple more strongly.", "The crystal's relaxation began in space group C2/m with 12 atoms in the primitive cell, and didn't keep that symmetry.", "The lowest calculated mixture of competing phases rests on the fitted energy of W, with which that metal's compounds are usually off by 0.1 eV for each of its atoms, and seldom by over 0.3. Alloys and other metal-rich compounds of W are left out in r²SCAN+U, and one of them might lower the mixture.", "The magnetic order is undecided, since the lowest states are too close to rank with confidence. One of them has opposed spins and no net moment, and the values are for another.", "This is the lowest state found from nine collinear starts. The list's distances and energies, per W, are from rougher runs with fewer k-points, on the structure relaxed from parallel spins. With the full k-points, and relaxed only where that promised a gain, the best other state lies 0.1 meV per W higher. The gap depends on the order: in r²SCAN+U and on the same k-points, another state, with opposed spins and no net moment, has a gap that is 0.11 eV wider. The list leaves out further states, from +0.3 up.", "The electrons with a U may settle in several states, and this is the lowest that a search found in this cell. The orbitals with a U have less symmetry than the starting structure, and the atoms were free to follow."]}}